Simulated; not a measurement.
{"formula": "TaPd12In3", "space_group": "P4/mmm", "property": "electric field gradients and quadrupole couplings", "method": {"name": "r²SCAN", "program": "our DFT code", "known_error": "In our tests on 74 crystals, 83 quadrupole couplings of various elements lay typically 10% from the measured ones, and within 25% four times in five, though small ones can be far off."}, "notes": ["The gradients are for atoms at rest. Vzz is the tensor's principal value of largest size. A coupling is the size of eQVzz/h, for the isotope's tabulated quadrupole moment Q (Stone, IAEA, INDC(NDS)-0833, 2021). A site's number counts its element's sites in the structure's order.", "Spin–orbit coupling is left out, which can move the gradients at and beside Ta and In. In our tests it moved some heavy elements' by next to nothing, and Bi's in Bi₂Se₃ by over half."], "caution": "Some of these results are doubtful; see the notes after them.", "structure": {"cell": {"a": 3.967, "c": 16.057}, "sites": [["Ta", "1a", 0, 0, 0], ["Pd", "1c", 0.5, 0.5, 0], ["Pd", "1d", 0.5, 0.5, 0.5], ["Pd", "2h", 0.5, 0.5, 0.2446], ["Pd", "4i", 0, 0.5, 0.1173], ["Pd", "4i", 0, 0.5, 0.3734], ["In", "1b", 0, 0, 0.5], ["In", "2g", 0, 0, 0.2506]], "relaxed_in": "r²SCAN", "starting_structure": "a calculated one from the Alexandria database"}, "values": {"sites": {"Ta": {"Vzz_1e21_V_per_m2": -0.84, "asymmetry": 0.0, "isotope": "181Ta", "quadrupole_coupling_size_MHz": 64.5, "highest_NQR_line_MHz": 13.8}, "Pd1": {"Vzz_1e21_V_per_m2": -9.94, "asymmetry": 0.0, "isotope": "105Pd", "quadrupole_coupling_size_MHz": 159, "highest_NQR_line_MHz": 47.6}, "Pd2": {"Vzz_1e21_V_per_m2": -6.29, "asymmetry": 0.0, "isotope": "105Pd", "quadrupole_coupling_size_MHz": 100, "highest_NQR_line_MHz": 30.1}, "Pd3": {"Vzz_1e21_V_per_m2": -6.17, "asymmetry": 0.0, "isotope": "105Pd", "quadrupole_coupling_size_MHz": 98.5, "highest_NQR_line_MHz": 29.6}, "Pd4": {"Vzz_1e21_V_per_m2": -8.78, "asymmetry": 0.26, "isotope": "105Pd", "quadrupole_coupling_size_MHz": 140, "highest_NQR_line_MHz": 41.5}, "Pd5": {"Vzz_1e21_V_per_m2": -5.03, "asymmetry": 0.33, "isotope": "105Pd", "quadrupole_coupling_size_MHz": 80.3, "highest_NQR_line_MHz": 23.6}, "In1": {"Vzz_1e21_V_per_m2": -0.01}, "In2": {"Vzz_1e21_V_per_m2": 1.18, "asymmetry": 0.0, "Vzz_axis": "along c", "isotope": "115In", "quadrupole_coupling_size_MHz": 22.0, "highest_NQR_line_MHz": 3.66}}}, "ground_state": {"method": "r²SCAN", "program": "our DFT code", "energy_above_hull_meV_per_atom": 7, "magnetic_order": "none"}, "notes_on_the_results": {"notes": ["At In1, a coarser mesh of k-points changes the gradient by 215%.", "By Löwdin's projections, In1's p orbital along the axis of Vzz holds 0.67 electrons, and the two across it 0.67 each on average; In2's p orbital along the axis of Vzz holds 0.69 electrons, and the two across it 0.67 each on average. These counts move charge from anions to cations, so they compare only between sites with like neighbours, and to about 0.03 electron. In our tests an imbalance of under 0.2 electron followed the gradient poorly.", "The gradient at Pd1, Pd2, Pd3, Pd4 and Pd5 is what is left of large parts that cancel. In our repeats of gradients over 0.3 × 10²¹ V/m² that passed our other checks, our DFT code's and VASP's sizes differed by over a quarter at 3 of 36 sites of Pd and 12 of 55 of Pt.", "At Ta, Pd1, Pd2, Pd3, Pd4 and Pd5, a coarser mesh of k-points may change the gradient by up to a quarter, or by 0.04 × 10²¹ V/m² where it is small.", "At In1 the asymmetry comes out as 0.00, with Vzz along c, and 115In's coupling and highest NQR line as 0.186 and 0.031 MHz. Only Vzz is given as a value, and it shows only that the gradient is near zero, since in a metal so small a one may be mostly the k-mesh's noise."]}, "run_times": {"this_property": ["Our DFT code, r²SCAN single point with electric field gradients (16 atoms, 768 k-points): 15 s on 16 vCPUs (AMD EPYC).", "Our DFT code, r²SCAN single point with electric field gradients (16 atoms, 324 k-points): 29 s on 4 vCPUs (AMD EPYC).", "Our DFT code, r²SCAN single point (16 atoms, 864 k-points): 25 s on 16 vCPUs (AMD EPYC).", "Together these used 13 vCPU-minutes."]}}